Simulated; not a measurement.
{"step": "Ge–F + H₂O → Ge–OH + HF", "site": "a dangling bond on Ge, backed by three Ge", "place": "0.9 Å into the Ge from interface 1, Ge(001) under GeO₂", "stack": "GeO₂ on Ge(001)", "series": ["water at one passivated site (at H98, a dangling bond on Ge, backed by three Ge) in a stack of GeO₂ on Ge(001), by the passivant", "the step X–F + H₂O → X–OH + HF (X is the site's own atom), at the dangling bonds in a stack of GeO₂ on Ge(001)"], "model": "The clean cell has 193 atoms and is 11.4 × 11.4 Å in the plane. It repeats 18 Å of Ge and 11 Å of amorphous GeO₂, with no vacuum. In the plane the Ge has r²SCAN's lattice constant (a = 5.677 Å). The film is one small, fully bonded network of about 3.6 g/cm³, which stands in for the glass. The channel's atoms with one, two and three bonds to O number 4, 4 and 0 at interface 1, and 1, 4 and 3 at interface 2. The cell is one of 48 networks that were annealed by switching bonds under a model of springs, with six H atoms on chosen sorts of site. The learned potential PET-MAD relaxed the lowest, and r²SCAN chose among eight for a low energy, a clean gap, a small field in the channel and a usual density. The cell was aged until 47 anneals and pushes with PET-MAD proposed nothing that r²SCAN put 0.01 eV lower. r²SCAN then relaxed its atoms and its period. A real interface has many local structures, and this is only one.", "method": "Plane-wave PAW DFT in our DFT code, with waves that fade out about a cutoff of 510 eV and end at 561, the one k-point (¼, ¼, ¼) and 0.01 eV of Gaussian smearing. A model of springs sketched routes for this step, with its possible partners and the sides from which they meet. A learned potential followed those, and proposed 3 routes. The meta-GGA r²SCAN took a single point at each one's top, and relaxed the ends of each, with all atoms free in a fixed lattice. It ran a climbing-image nudged elastic band of five inner images on 2 of them, and the one with about the lowest top is given, with a preference for the named bonds and for low ends. The screened hybrid HSE06 then relaxed that route's ends and band again. The values in the double range-separated hybrid HISS are single points on HSE06's structures. The values in r²SCAN+rVV10 and the GGA RPBE are single points on r²SCAN's structures. The periodic images of each stage's fitted dipole are removed by this study's own model of layered dielectrics. Every functional's start, top and end were solved with a search for lower electronic states. This is one step at one site of one model, and another mechanism can be lower. The energies have no vibrations, tunnelling or temperature.", "known_errors": "Against 10 measured activation energies of H₂'s reaction with dangling bonds and of the H's loss, with zero-point terms, HSE06 was 0.35 eV off on average (16% of their size). That missed our marks, but beat predicting no change between like cases. The others' mean misses were: HISS 0.36 eV (17%), r²SCAN 0.39 eV (18%). At the Si and Ge of a channel, its barriers counted from H₂ in the gas were on average 0.33 eV too low (21%), and its energies to free an H atom 0.48 eV too high (18%). Some of the measured barriers count from H₂ dissolved in the oxide, which could move that first error by 0.1 eV (6%) either way. Those are all in Si, SiGe, SiC or SiO₂, and no other material's, passivant's or step's energy was checked. In 162 cases drawn at random, a wider search from another seed found a top over 0.1 eV lower in r²SCAN for 11, by up to 1.05 eV (65% of its barrier). In 124 cases, VASP's r²SCAN barrier on the same structures differed by 0.01 eV on average (0.9%). A site alone was relaxed once from the clean stack's structure, with no search for lower forms. ", "notes": ["In HSE06 the program warned that an end may lie above its minimum, which would make the barrier from it too low.", "HSE06's band came to another top than r²SCAN's, with an atom over 0.7 Å away. So their barriers differ by the route as well as by the functional, and the top's vibrations aren't those of HSE06's."], "conventions": "The reaction energy is the end's less the start's. Each is this route's own local minimum, with the reactants or the products side by side, and their lowest form can lie well under it. Atoms keep their numbers in the clean stack, but for added ones and the site's own H, which follow those, and z runs across the layers. Each near atom is given in one periodic image, so a bond may cross the cell's edge. An IAO charge is an atom's charge in our DFT code's intrinsic atomic orbitals.", "bonds_in_HSE06": {"broken": ["Ge93–F194", "O195–H197"], "formed": ["Ge93–O195", "F194–H197"]}, "barrier_eV": {"HSE06": 0.76, "HISS": 0.8, "r²SCAN": 1.02, "r²SCAN+rVV10": 1.03, "RPBE": 0.9}, "reverse_barrier_eV": {"HSE06": 0.66, "HISS": 0.69, "r²SCAN": 0.8, "r²SCAN+rVV10": 0.79, "RPBE": 0.77}, "reaction_energy_eV": {"HSE06": 0.1, "HISS": 0.12, "r²SCAN": 0.22, "r²SCAN+rVV10": 0.24, "RPBE": 0.12}, "eV over the neutral passivated site alone and H₂O in the gas": {"start": {"HSE06": -0.08, "HISS": -0.13, "r²SCAN": -0.41, "r²SCAN+rVV10": -0.65, "RPBE": 0.38}, "top": {"HSE06": 0.69, "HISS": 0.67, "r²SCAN": 0.61, "r²SCAN+rVV10": 0.37, "RPBE": 1.28}, "end": {"HSE06": 0.02, "HISS": -0.01, "r²SCAN": -0.19, "r²SCAN+rVV10": -0.42, "RPBE": 0.51}}, "agreement_of_the_functionals": {"all_give_the_reaction_energy_one_sign": true}, "paths": {"HSE06": {"distance_along_it_angstrom": [0.0, 3.26, 5.55, 8.73, 10.03, 11.62, 14.44], "uncorrected_energy_eV": [0.0, 0.36, 0.76, 0.46, 0.49, 0.43, 0.1], "lengths_angstrom": {"Ge93–F194": [1.77, 1.91, 2.59, 3.22, 3.08, 3.28, 3.74], "Ge93–O195": [3.6, 2.06, 1.95, 1.82, 1.82, 1.81, 1.78], "F194–H197": [1.75, 2.1, 1.45, 0.95, 0.96, 0.95, 0.96], "O195–H197": [0.97, 1.02, 1.03, 1.57, 1.51, 1.6, 1.55]}}, "r²SCAN": {"distance_along_it_angstrom": [0.0, 1.6, 3.35, 4.91, 6.46, 8.29, 9.81], "uncorrected_energy_eV": [0.0, 0.19, 1.01, 0.48, 0.55, 0.56, 0.22], "lengths_angstrom": {"Ge93–F194": [1.77, 1.78, 2.25, 2.84, 3.2, 3.57, 3.73], "Ge93–O195": [3.61, 2.84, 1.97, 1.8, 1.82, 1.8, 1.79], "F194–H197": [1.76, 1.88, 1.25, 0.97, 0.95, 0.96, 0.97], "O195–H197": [0.97, 0.97, 1.12, 2.18, 1.6, 1.6, 1.53]}}}, "hydrogen's_vibrations_in_r²SCAN": {"moving_atoms_with_all_others_held": ["H197"], "harmonic_modes_per_cm": {"start": [664, 1183, 3489], "top": [515, 1189, 1815], "end": [848, 964, 2954]}, "note": "The top's unstable mode needs atoms that are held here, so it isn't among these, and the top's zero-point term keeps a mode too many.", "zero_point_energy_to_add_eV": {"barrier": {"H": -0.113, "D": -0.08}, "reverse_barrier": {"H": -0.077, "D": -0.055}, "reaction_energy": {"H": -0.035, "D": -0.025}}}, "rates": {"about": "Estimates as (kT/h) exp(−barrier/kT), with any zero-point term above, and with no entropy or tunnelling. They are for atoms that already lie as at that end, so the supply of a reactant isn't in them. A barrier under 0.15 eV has none, nor has a path with no top between its ends, or an end that is held or that lies over a dip. The isotope ratio is from the harmonic partition functions of the modes above. An error of 0.1 eV is a factor of 18 at 125 °C, and of 6 at 400 °C.", "forward at 125 °C": {"log10_per_second": {"HSE06": 4.7, "HISS": 4.2, "r²SCAN": 1.4, "r²SCAN+rVV10": 1.3, "RPBE": 3.0}, "rate_over_that_with_D_for_every_moving_H": 2.5}, "forward at 400 °C": {"log10_per_second": {"HSE06": 8.3, "HISS": 8.0, "r²SCAN": 6.4, "r²SCAN+rVV10": 6.3, "RPBE": 7.3}, "rate_over_that_with_D_for_every_moving_H": 1.6}, "reverse at 125 °C": {"log10_per_second": {"HSE06": 5.5, "HISS": 5.2, "r²SCAN": 3.8, "r²SCAN+rVV10": 3.9, "RPBE": 4.1}, "rate_over_that_with_D_for_every_moving_H": 1.8}, "reverse at 400 °C": {"log10_per_second": {"HSE06": 8.8, "HISS": 8.6, "r²SCAN": 7.7, "r²SCAN+rVV10": 7.8, "RPBE": 8.0}, "rate_over_that_with_D_for_every_moving_H": 1.4}}, "electrons_in_HSE06": {"gap of Ge, eV": 0.67, "start": {"iao_charges": {"F194": -0.51, "O195": -0.78, "H196": 0.37, "H197": 0.39, "Ge93": 0.48}}, "top": {"iao_charges": {"F194": -0.66, "O195": -0.65, "H196": 0.41, "H197": 0.42, "Ge93": 0.41}}, "end": {"iao_charges": {"F194": -0.52, "O195": -0.76, "H196": 0.38, "H197": 0.44, "Ge93": 0.43}}}, "ends_in_HSE06": {"start": [{"atom": "F194", "bonds_angstrom": {"Ge93": 1.766}}, {"atom": "O195", "bonds_angstrom": {"H197": 0.969, "H196": 0.97}, "bond_angles_degrees": [105.7]}, {"atom": "H196", "bonds_angstrom": {"O195": 0.97}}, {"atom": "H197", "bonds_angstrom": {"O195": 0.969}}, {"atom": "Ge93", "bonds_angstrom": {"F194": 1.766, "Ge87": 2.396, "Ge97": 2.45, "Ge82": 2.478}, "bond_angles_degrees": [98.1, 103.0, 109.8, 111.6, 112.2, 120.4]}], "end": [{"atom": "F194", "bonds_angstrom": {"H197": 0.959}}, {"atom": "O195", "bonds_angstrom": {"H196": 0.986, "Ge93": 1.783}, "bond_angles_degrees": [120.5]}, {"atom": "H196", "bonds_angstrom": {"O195": 0.986}}, {"atom": "H197", "bonds_angstrom": {"F194": 0.959}}, {"atom": "Ge93", "bonds_angstrom": {"O195": 1.783, "Ge87": 2.424, "Ge97": 2.443, "Ge82": 2.49}, "bond_angles_degrees": [91.5, 107.1, 110.5, 114.5, 115.1, 117.7]}]}, "near_atoms_in_HSE06_angstrom": {"start": {"H197": [-1.27, 0.81, 0.78], "O195": [-1.92, 1.43, 1.13], "F194": [-0.46, -0.39, -0.21], "H196": [-2.02, 2.12, 0.46], "O182": [0.93, 1.63, 0.29], "Ge93": [-1.59, -1.19, -1.31], "Ge94": [1.44, 2.19, -1.29], "Ge127": [0.93, 2.45, 1.81], "O133": [0.63, 1.29, 3.07], "O150": [0.94, -3.34, 0.07], "Ge87": [-0.14, -2.31, -2.85], "O192": [3.39, -0.57, 0.28], "O139": [-1.73, -0.19, 3.39], "O164": [-0.34, 3.65, 1.75], "Ge97": [-2.86, -2.46, 0.35], "Ge82": [-2.99, 0.51, -2.45], "O134": [-3.49, -1.05, 1.19], "O146": [2.28, -2.25, 2.38], "O183": [-1.96, -3.34, 1.59], "Ge112": [-0.83, 1.17, 4.01], "Ge122": [1.72, -3.7, 1.58], "Ge118": [-3.35, -0.49, 2.83], "O170": [-2.83, 3.35, -0.66], "Ge90": [-4.17, 2.27, -1.17], "Ge119": [-1.83, 3.74, 2.7], "Ge95": [-1.84, 4.74, -1.2], "O185": [0.48, -4.6, 2.38], "O155": [-1.61, 2.73, 4.09], "O158": [-4.98, 1.85, 0.33], "Ge121": [-1.13, -4.87, 1.73], "O144": [-3.44, 3.53, 2.07], "O135": [-4.37, 0.9, 2.99], "Ge115": [-4.66, 2.3, 2.0], "O186": [-1.75, -3.62, 4.53]}, "top, those over 0.1 Å from the start": {"H197": [0.0, 0.0, 0.0], "O195": [-0.99, -0.03, 0.27], "F194": [0.81, -0.38, -1.14], "H196": [-1.15, -0.25, 1.2], "O182": [1.16, 1.59, 0.38], "Ge93": [-1.68, -1.09, -1.21], "Ge94": [1.54, 2.17, -1.25], "Ge127": [0.8, 2.46, 1.82], "Ge87": [-0.16, -2.2, -2.73], "O139": [-1.84, 0.01, 3.1], "O164": [-0.72, 3.27, 1.52], "Ge97": [-2.96, -2.47, 0.34], "Ge112": [-0.92, 1.21, 4.0], "Ge118": [-3.51, -0.5, 2.84], "O170": [-2.98, 3.5, -0.57], "Ge119": [-2.01, 3.72, 2.64], "O158": [-4.93, 1.72, 0.31], "O144": [-3.66, 3.47, 2.18], "O135": [-4.54, 0.89, 3.01], "Ge115": [-4.87, 2.24, 1.96]}, "end, those over 0.1 Å from the start": {"H197": [-0.29, -1.24, 1.5], "O195": [-0.66, -0.4, 0.26], "F194": [-0.09, -1.81, 2.24], "H196": [0.01, 0.32, 0.13], "O182": [1.02, 1.5, 0.23], "Ge93": [-1.53, -1.09, -1.14], "Ge127": [0.81, 2.33, 1.76], "O133": [0.58, 1.18, 3.04], "O150": [0.97, -3.23, 0.1], "Ge87": [-0.13, -2.23, -2.75], "O139": [-1.9, 0.03, 3.28], "O164": [-0.7, 3.18, 1.5], "O146": [2.45, -2.37, 2.52], "O183": [-2.18, -3.53, 1.52], "Ge118": [-3.49, -0.51, 2.84], "O170": [-2.96, 3.52, -0.57], "Ge119": [-1.93, 3.66, 2.66], "O155": [-1.53, 2.8, 4.12], "O158": [-4.93, 1.74, 0.3], "O144": [-3.58, 3.4, 2.2], "O135": [-4.58, 0.83, 2.98], "Ge115": [-4.83, 2.22, 1.97]}}, "other_routes_in_r²SCAN": ["Its top lies 0.29 eV under the given one's, and in it O195–H197 doesn't change as named."], "run_times": ["r²SCAN relaxation in our DFT code (193 atoms): 119 s on 16 vCPUs (AMD EPYC).", "r²SCAN single point with a search for lower states in our DFT code, 5 runs (193 to 196 atoms): 159 to 431 s each on 16 vCPUs (AMD EPYC, Intel Xeon, Intel Xeon Platinum 8488C).", "sketches of the reaction's routes from a model of springs: 6 s on 2 vCPUs (AMD EPYC).", "searches for saddles and their ends with a learned potential, and not DFT (196 atoms): 93 s on one shared H100.", "r²SCAN single point in our DFT code, 3 runs (196 atoms): 43 to 53 s each on 16 vCPUs (AMD EPYC).", "r²SCAN relaxation of a reaction's end in our DFT code, 7 runs (193 to 196 atoms): 128 to 509 s each on 16 vCPUs (AMD EPYC, Intel Xeon).", "r²SCAN elastic band in our DFT code, 2 runs (196 atoms): 457 to 1,088 s each on 32 vCPUs (AMD EPYC).", "HSE06 relaxation in our DFT code (193 atoms): 317 s on 32 vCPUs (AMD EPYC).", "HSE06 single point with a search for lower states in our DFT code (193 atoms): 48 s on one H200.", "HSE06 relaxation of a reaction's end in our DFT code, 2 runs (196 atoms): 304 to 418 s each on 32 vCPUs (AMD EPYC, AMD EPYC 9755).", "HSE06 elastic band in our DFT code (196 atoms): 5,785 s on 32 vCPUs (AMD EPYC).", "HSE06 single point with a search for lower states in our DFT code, 3 runs (196 atoms): 743 to 1,256 s each on 32 vCPUs (AMD EPYC, Intel Xeon).", "HSE06 relaxation of a reaction's end in our DFT code (193 atoms): 19 s on one H100.", "HSE06 single point with a search for lower states in our DFT code (193 atoms): 43 s on one H100.", "HISS single point with a search for lower states in our DFT code, 3 runs (196 atoms): 820 to 1,159 s each on 32 vCPUs (AMD EPYC, Intel Xeon).", "HISS single point with a search for lower states in our DFT code (193 atoms): 60 s on one H200.", "HISS single point with a search for lower states in our DFT code (193 atoms): 61 s on one H100.", "RPBE single point with a search for lower states in our DFT code, 5 runs (193 to 196 atoms): 150 to 317 s each on 16 vCPUs (AMD EPYC, Intel Xeon, Intel Xeon 6975P-C).", "r²SCAN+rVV10 single point with a search for lower states in our DFT code, 5 runs (193 to 196 atoms): 227 to 448 s each on 16 vCPUs (AMD EPYC, Intel Xeon, Intel Xeon 6975P-C).", "r²SCAN displacements of hydrogen in our DFT code, 3 runs (196 atoms): 309 to 506 s each on 16 vCPUs (AMD EPYC, Intel Xeon)."]}